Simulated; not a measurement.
{"formula": "BaGaSn3", "space_group": "I4mm", "property": "electric field gradients and quadrupole couplings", "method": {"name": "r²SCAN", "program": "dft", "known_error": "In our tests on 74 crystals, 83 quadrupole couplings of various elements lay typically 10% from the measured ones, and within 25% four times in five, though small ones can be far off."}, "notes": ["The gradients are for atoms at rest. Vzz is the tensor's principal value of largest size. A coupling is the size of eQVzz/h, for the isotope's tabulated quadrupole moment Q (Stone, IAEA, INDC(NDS)-0833, 2021). A site's number counts its element's sites in the structure's order.", "Spin–orbit coupling is left out, which can move the gradients at and beside Sn. In our tests it moved some heavy elements' by next to nothing, and Bi's in Bi₂Se₃ by over half.", "The remaining notes are on the crystal's structure and ground state.", "r²SCAN puts grey tin, the reference for Sn, about 0.1 eV per atom too far below white tin, the metal (against the real difference in Mehl et al., arXiv:2010.07168). So a metal's formation energy can be about 0.1 eV too high for each Sn atom, as our fit to measured intermetallics also finds, with a wide scatter. That changes its energy above the hull only where elemental Sn is a competing phase."], "caution": "Some of these results are doubtful; see the notes after them.", "values": {"sites": {"Ba": {"Vzz_1e21_V_per_m2": -3.7, "asymmetry": 0.0, "isotope": "137Ba", "quadrupole_coupling_size_MHz": 21.1, "highest_NQR_line_MHz": 10.6}, "Ga": {"Vzz_1e21_V_per_m2": -1.63, "asymmetry": 0.0, "Vzz_axis": "along c (towards a neighbouring Sn)", "isotope": "69Ga", "quadrupole_coupling_size_MHz": 6.74, "highest_NQR_line_MHz": 3.37}, "Sn1": {"Vzz_1e21_V_per_m2": -8.17, "asymmetry": 0.0}, "Sn2": {"Vzz_1e21_V_per_m2": -16.1, "asymmetry": 0.45}}}, "structure": {"cell": {"a": 5.343, "c": 10.378}, "sites": [["Ba", "2a", 0, 0, 0], ["Ga", "2a", 0, 0, 0.3514], ["Sn", "2a", 0, 0, 0.6162], ["Sn", "4b", 0, 0.5, 0.2518]], "relaxed_in": "r²SCAN", "starting_structure": "a calculated one from the Alexandria database"}, "ground_state": {"method": "r²SCAN", "program": "dft", "energy_above_hull_meV_per_atom": 61, "magnetic_order": "none"}, "notes_on_the_results": {"notes": ["By Löwdin's projections, Ga's p orbital along the axis of Vzz holds 0.74 electrons, and the two across it 0.71 each on average. These counts move charge from anions to cations, so they compare only between sites with like neighbours, and to about 0.03 electron. In our tests an imbalance of under 0.2 electron followed the gradient poorly.", "At Ba, Sn1 and Sn2, a coarser mesh of k-points may change the gradient by up to a quarter, or by 0.04 × 10²¹ V/m² where it is small.", "The remaining notes are on the crystal's structure and ground state.", "The crystal's relaxation began in space group Cm with 5 atoms in the primitive cell, and ended within 0.03 Å of the higher symmetry of space group I4mm."]}, "run_times": {"this_property": ["r²SCAN single point with electric field gradients, 2 runs (5 atoms): 23 s (1,440 k-points) and 32 s (2,925 k-points) on 16 vCPUs.", "r²SCAN single point (5 atoms, 600 k-points): 26 s on 4 vCPUs (AMD EPYC).", "Together these used 16 vCPU-minutes."]}}